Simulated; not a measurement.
{"material": "IrGa on β-Ga₂O₃(010)", "family": "contacts to zinc oxide and gallium oxide", "design": {"semiconductor": "beta-Ga2O3", "face": "(010)", "contact": "IrGa"}, "name": "IrGa on β-Ga₂O₃(010)", "semiconductor": "beta-Ga2O3", "semiconductor_face": "(010)", "contact": "IrGa", "contact_structure": "relaxed from COD 1523837", "contact_space_group": "Pm-3m", "spin": "none, so any magnetic order is left out", "terminating_element": null, "segregated_element": null, "method": "Periodic cells of alternating semiconductor and contact, each with two interfaces and its own orientation of the contact, which takes the strain. The learned potential PET-MAD chose each cell's endings and arrangement. The DFT code then relaxed all but the semiconductor's middle in r²SCAN (PAW, 480 eV). A barrier joins r²SCAN's Fermi level to the bulk's HSE06 band edges through the electrostatic potential in that middle. It and the interface energy are means of the cell's two interfaces. The interface energy is against the bulk semiconductor and the strained contact, whose strain energy is the learned potential's, at the chemical potentials given, which are in the middle of any range that is left free, and against the pure element for any added atoms. That with no reservoir has each cell at the potentials that favour it least, of those that the two crystals allow. A relaxation has settled once its forces are under 0.12 eV/Å and the next step promises under 0.03 eV, or once they are under 0.35 eV/Å and two steps have gained under 0.03 eV.", "check_against_measurements": {"summary": "This method failed its comparison with measurements on such contacts. Against published electron barriers of 28 contacts on ZnO and β-Ga₂O₃, it was 0.57 eV off (root mean square), and 0.28 eV too low on average. The difference between two contacts was 0.75 eV off, which is worse than the 0.25 eV of predicting none, as it makes barriers vary with the metal far more than measured ones do. Compounds and interface energies are unchecked. That comparison came before the search was made to favour stoichiometric faces, and a rerun of most of its cases was still worse than predicting none. The calculated gaps of ZnO and β-Ga₂O₃ are only 2.50 and 4.19 eV, against a measured 3.35 (as quoted in Allen's thesis, University of Canterbury, 2008) and 4.88 (as quoted by Mock et al., Physical Review B 96, 245205, 2017), so hole barriers are probably too low. So these values are this method's, and aren't known to be a real contact's.", "properties": {}}, "notes": ["with one cell, the barrier is that of the arrangement found, and another search could give a different one", "every interface is clean and at 0 K; the search lets the outer 3 to 4 Å of each crystal mix, which for a reactive metal can take up most or all of the contact, as that may be only 11 Å thick", "the search is short and can miss the lowest arrangement, and the barriers have no image lowering or band bending", "the k-mesh is shifted to leave out the zone's centre, so states at a band's very edge aren't sampled; a negative barrier means that the Fermi level lies in the band, and its size is rough", "in choosing the cells, any more or less O than a stoichiometric face has was priced at whichever end of the semiconductor's range of chemical potentials favours it least"], "caution": "Some of these results are doubtful; see the notes after them.", "electron_barrier_eV": 0.35, "hole_barrier_eV": 3.83, "hse06_band_gap_eV": 4.19, "interface_energy_J_per_m2": 1.13, "interface_energy_with_no_reservoir_J_per_m2": 1.51, "values_are": "means over the cells", "cells_without_a_result": 0, "barrier_standard_error_eV": 0.27, "barrier_standard_error_is": "from the 0.27 eV by which such a contact's cells usually scatter", "chemical_potentials_against_the_elements_eV": {"Ga": -0.43, "O": -3.19, "Ir": -0.43}, "cells": [{"contact_face": "(100)", "contact_strains_percent": [-1.7, -4.0], "area_angstrom2": 69.1, "formula": "Ga103Ir32O95", "electron_barrier_eV": 0.35, "hole_barrier_eV": 3.83, "interface_energy_J_per_m2": 1.13, "rough_electron_barriers_at_the_semiconductors_upper_and_lower_faces_from_the_field_in_its_middle_eV": [0.1, 0.61], "k_mesh": [6, 2, 1], "largest_force_eV_per_angstrom": 0.103, "relaxation_settled": true, "thickest_mixed_layer_angstrom": 0.0, "contact_atoms": 72, "contact_atoms_over_3.6_angstrom_from_the_semiconductors": 49, "structure_from_the_learned_potential": {"lattice_angstrom": [[5.808, 0.0, 0.0], [2.884, 11.902, 0.0], [1.234, 2.526, 39.597]], "species": ["Ga", "Ga", "Ga", "Ga", "Ga", "Ga", "Ga", "Ga", "Ir", "Ir", "Ir", "Ir", "Ir", "Ir", "Ir", "Ir", "Ga", "Ga", "Ga", "Ga", "Ga", "Ga", "Ga", "Ga", "O", "O", "O", "O", "O", "Ga", "Ga", "Ga", "O", "Ga", "Ga", "Ga", "O", "Ga", "O", "O", "O", "O", "O", "Ga", "O", "O", "O", "Ga", "O", "O", "Ga", "Ga", "Ga", "Ga", "Ga", "Ga", "O", "O", "O", "O", "O", "O", "Ga", "Ga", "Ga", "Ga", "O", "O", "O", "O", "O", "O", "Ga", "Ga", "Ga", "Ga", "O", "O", "O", "O", "O", "O", "Ga", "Ga", "Ga", "Ga", "O", "O", "O", "O", "O", "O", "Ga", "Ga", "Ga", "Ga", "O", "O", "O", "O", "O", "O", "Ga", "Ga", "Ga", "Ga", "O", "O", "O", "O", "O", "O", "Ga", "Ga", "Ga", "Ga", "O", "O", "O", "O", "O", "O", "Ga", "Ga", "Ga", "Ga", "O", "O", "O", "O", "O", "O", "Ga", "Ga", "Ga", "Ga", "O", "O", "O", "O", "O", "O", "Ga", "Ga", "O", "O", "Ga", "Ga", "O", "O", "O", "O", "Ga", "Ga", "O", "O", "O", "O", "Ga", "Ga", "O", "O", "O", "O", "O", "O", "Ga", "Ga", "Ga", "Ga", "O", "O", "Ga", "Ga", "O", "O", "O", "O", "Ga", "Ga", "O", "O", "Ga", "Ga", "Ga", "Ga", "Ga", "Ga", "Ga", "Ga", "Ir", "Ir", "Ir", "Ir", "Ir", "Ir", "Ir", "Ir", "Ga", "Ga", "Ga", "Ga", "Ga", "Ga", "Ga", "Ga", "Ir", "Ir", "Ir", "Ir", "Ir", "Ir", "Ir", "Ir", "Ga", "Ga", "Ga", "Ga", "Ga", "Ga", "Ga", "Ga", "Ir", "Ir", "Ir", "Ir", "Ir", "Ir", "Ir", "Ir"], "cartesian_positions_angstrom": [[4.538, 6.364, -15.868], [7.438, 9.403, -15.871], [4.526, 9.404, -15.87], [1.636, 6.332, -15.84], [4.548, 3.379, -15.672], [1.634, 0.48, -15.691], [1.63, 3.414, -15.664], [4.55, 0.452, -15.689], [5.992, 7.873, -14.343], [3.094, 7.88, -14.287], [3.135, 4.957, -14.06], [5.954, 4.934, -14.095], [5.958, 10.824, -14.09], [3.067, 10.845, -14.111], [3.088, 1.942, -13.952], [5.972, 1.955, -13.752], [7.446, 9.245, -12.721], [1.666, 3.578, -12.63], [1.621, 6.507, -12.7], [4.554, 9.182, -12.652], [1.638, 0.3, -12.583], [4.559, 6.537, -12.597], [4.497, 0.377, -12.538], [4.501, 3.512, -12.408], [4.646, 7.861, -11.112], [1.675, 3.85, -10.721], [4.334, 0.002, -10.684], [1.455, 0.258, -10.68], [4.531, 3.706, -10.616], [7.311, 9.979, -10.476], [1.434, 5.847, -10.414], [1.265, 2.093, -10.25], [5.759, 9.742, -9.33], [5.231, 7.844, -9.275], [4.311, 10.955, -9.227], [3.377, 4.009, -9.224], [2.854, 5.868, -9.19], [4.308, 1.025, -9.153], [5.867, 6.052, -9.177], [2.75, 9.967, -9.089], [2.791, 2.1, -9.054], [5.867, 1.952, -8.904], [4.403, 11.871, -7.641], [2.768, 6.957, -7.663], [4.357, 7.899, -7.651], [4.269, -0.022, -7.63], [7.072, 8.048, -7.651], [5.872, 4.924, -7.645], [4.274, 4.034, -7.586], [1.588, 3.887, -7.58], [7.384, 9.955, -7.505], [1.372, 1.931, -7.457], [4.363, 10.845, -6.086], [4.343, 1.037, -6.088], [2.99, 4.092, -6.074], [5.686, 7.828, -6.088], [2.767, 9.947, -6.053], [5.937, 1.93, -6.04], [5.92, 9.821, -6.123], [2.785, 2.06, -6.087], [2.83, 6.005, -6.101], [5.844, 5.926, -6.102], [5.802, 4.873, -4.557], [2.89, 7.029, -4.557], [7.328, 10.013, -4.557], [1.364, 1.888, -4.557], [4.192, 3.996, -4.557], [4.5, 7.906, -4.557], [1.58, 3.888, -4.557], [7.111, 8.013, -4.557], [4.309, 0.045, -4.557], [4.382, 11.857, -4.557], [4.339, 10.824, -3.038], [4.352, 1.078, -3.038], [2.982, 4.062, -3.038], [5.709, 7.839, -3.038], [2.729, 9.947, -3.038], [5.962, 1.955, -3.038], [5.926, 9.839, -3.038], [2.766, 2.062, -3.038], [2.847, 5.996, -3.038], [5.844, 5.906, -3.038], [5.802, 4.873, -1.519], [2.89, 7.029, -1.519], [7.328, 10.013, -1.519], [1.364, 1.888, -1.519], [4.192, 3.996, -1.519], [4.5, 7.906, -1.519], [1.58, 3.888, -1.519], [7.111, 8.013, -1.519], [4.309, 0.045, -1.519], [4.382, 11.857, -1.519], [4.339, 10.824, 0.0], [4.352, 1.078, 0.0], [2.982, 4.062, 0.0], [5.709, 7.839, 0.0], [2.729, 9.947, 0.0], [5.962, 1.955, 0.0], [5.926, 9.839, 0.0], [2.766, 2.062, 0.0], [2.847, 5.996, 0.0], [5.844, 5.906, 0.0], [5.802, 4.873, 1.519], [2.89, 7.029, 1.519], [7.328, 10.013, 1.519], [1.364, 1.888, 1.519], [4.192, 3.996, 1.519], [4.5, 7.906, 1.519], [1.58, 3.888, 1.519], [7.111, 8.013, 1.519], [4.309, 0.045, 1.519], [4.382, 11.857, 1.519], [4.339, 10.824, 3.038], [4.352, 1.078, 3.038], [2.982, 4.062, 3.038], [5.709, 7.839, 3.038], [2.729, 9.947, 3.038], [5.962, 1.955, 3.038], [5.926, 9.839, 3.038], [2.766, 2.062, 3.038], [2.847, 5.996, 3.038], [5.844, 5.906, 3.038], [5.802, 4.873, 4.557], [2.89, 7.029, 4.557], [7.328, 10.013, 4.557], [1.364, 1.888, 4.557], [4.192, 3.996, 4.557], [4.5, 7.906, 4.557], [1.58, 3.888, 4.557], [7.111, 8.013, 4.557], [4.309, 0.045, 4.557], [4.382, 11.857, 4.557], [4.351, 10.84, 6.084], [4.341, 1.063, 6.085], [2.981, 4.05, 6.018], [5.711, 7.851, 6.016], [2.738, 9.963, 6.106], [5.953, 1.941, 6.106], [5.933, 9.846, 6.127], [2.758, 2.057, 6.128], [2.834, 5.985, 6.09], [5.862, 5.916, 6.09], [7.363, 10.044, 7.607], [1.327, 1.861, 7.609], [4.474, 7.923, 7.54], [4.215, 3.98, 7.548], [5.811, 4.883, 7.594], [2.879, 7.019, 7.591], [7.128, 8.044, 7.629], [1.563, 3.858, 7.632], [4.3, 0.056, 7.657], [4.4, 11.851, 7.654], [5.693, 7.878, 8.965], [2.995, 4.027, 8.975], [2.815, 5.958, 9.122], [5.878, 5.948, 9.124], [2.784, 9.973, 9.167], [5.917, 1.93, 9.176], [4.305, 1.043, 9.207], [4.393, 10.866, 9.204], [5.952, 9.839, 9.241], [2.743, 2.066, 9.251], [4.416, 7.875, 10.465], [4.269, 4.036, 10.478], [1.542, 3.881, 10.662], [7.153, 8.031, 10.659], [2.857, 6.953, 10.664], [5.833, 4.952, 10.667], [7.503, 9.994, 10.708], [1.208, 1.911, 10.719], [4.356, 11.9, 10.77], [4.331, -0.004, 10.766], [5.648, 7.843, 11.807], [3.041, 4.066, 11.825], [2.877, 5.876, 12.197], [5.802, 6.041, 12.197], [2.881, 9.703, 12.26], [5.8, 2.209, 12.252], [4.383, 0.894, 12.4], [4.312, 11.004, 12.405], [2.933, 2.316, 12.424], [5.733, 9.563, 12.455], [2.802, 9.108, 14.148], [5.853, 2.803, 14.135], [2.861, 6.0, 14.112], [5.79, 5.924, 14.115], [2.85, 2.758, 14.343], [5.791, 9.14, 14.366], [5.775, -0.001, 14.407], [5.758, 11.897, 14.407], [4.337, 4.423, 15.406], [4.306, 7.479, 15.449], [1.422, 4.457, 15.528], [7.227, 7.456, 15.53], [1.405, 1.475, 15.912], [7.228, 10.434, 15.931], [4.286, 10.377, 15.985], [4.344, 1.53, 15.969], [5.758, 5.963, 17.243], [2.889, 5.938, 17.245], [5.781, 3.065, 17.408], [2.856, 8.841, 17.433], [2.877, 3.04, 17.424], [5.768, 8.865, 17.445], [5.762, 11.909, 17.551], [8.666, 11.911, 17.578], [1.423, 4.51, 18.919], [4.328, 4.507, 18.934], [4.316, 7.384, 18.937], [4.311, 10.384, 19.11], [1.427, 1.545, 19.074], [7.221, 7.384, 18.94], [7.216, 10.382, 19.08], [4.331, 1.544, 19.105], [5.783, 3.078, 20.634], [2.874, 3.079, 20.634], [2.871, 5.905, 20.622], [2.866, 8.826, 20.607], [8.668, 11.929, 20.634], [5.774, 5.906, 20.621], [5.767, 8.827, 20.606], [5.764, 11.924, 20.63], [1.422, 4.463, 22.346], [4.326, 4.463, 22.338], [4.322, 7.373, 22.243], [4.312, 10.388, 22.162], [1.428, 1.531, 22.202], [7.224, 7.373, 22.219], [7.222, 10.384, 22.142], [4.329, 1.531, 22.215]]}, "structure_relaxed_in_r2scan": {"lattice_angstrom": [[5.808, 0.0, 0.0], [2.884, 11.902, 0.0], [1.336, 2.358, 39.314]], "species": ["Ga", "Ga", "Ga", "Ga", "Ga", "Ga", "Ga", "Ga", "Ir", "Ir", "Ir", "Ir", "Ir", "Ir", "Ir", "Ir", "Ga", "Ga", "Ga", "Ga", "Ga", "Ga", "Ga", "Ga", "O", "O", "O", "O", "O", "Ga", "Ga", "Ga", "O", "Ga", "Ga", "Ga", "O", "Ga", "O", "O", "O", "O", "O", "Ga", "O", "O", "O", "Ga", "O", "O", "Ga", "Ga", "Ga", "Ga", "Ga", "Ga", "O", "O", "O", "O", "O", "O", "Ga", "Ga", "Ga", "Ga", "O", "O", "O", "O", "O", "O", "Ga", "Ga", "Ga", "Ga", "O", "O", "O", "O", "O", "O", "Ga", "Ga", "Ga", "Ga", "O", "O", "O", "O", "O", "O", "Ga", "Ga", "Ga", "Ga", "O", "O", "O", "O", "O", "O", "Ga", "Ga", "Ga", "Ga", "O", "O", "O", "O", "O", "O", "Ga", "Ga", "Ga", "Ga", "O", "O", "O", "O", "O", "O", "Ga", "Ga", "Ga", "Ga", "O", "O", "O", "O", "O", "O", "Ga", "Ga", "Ga", "Ga", "O", "O", "O", "O", "O", "O", "Ga", "Ga", "O", "O", "Ga", "Ga", "O", "O", "O", "O", "Ga", "Ga", "O", "O", "O", "O", "Ga", "Ga", "O", "O", "O", "O", "O", "O", "Ga", "Ga", "Ga", "Ga", "O", "O", "Ga", "Ga", "O", "O", "O", "O", "Ga", "Ga", "O", "O", "Ga", "Ga", "Ga", "Ga", "Ga", "Ga", "Ga", "Ga", "Ir", "Ir", "Ir", "Ir", "Ir", "Ir", "Ir", "Ir", "Ga", "Ga", "Ga", "Ga", "Ga", "Ga", "Ga", "Ga", "Ir", "Ir", "Ir", "Ir", "Ir", "Ir", "Ir", "Ir", "Ga", "Ga", "Ga", "Ga", "Ga", "Ga", "Ga", "Ga", "Ir", "Ir", "Ir", "Ir", "Ir", "Ir", "Ir", "Ir"], "cartesian_positions_angstrom": [[4.535, 6.606, -15.742], [7.416, 9.646, -15.772], [4.493, 9.651, -15.767], [1.609, 6.601, -15.71], [4.565, 3.528, -15.54], [1.586, 0.761, -15.612], [1.591, 3.543, -15.543], [4.535, 0.742, -15.627], [5.967, 8.126, -14.231], [3.085, 8.15, -14.163], [3.11, 5.213, -14.055], [5.972, 5.146, -14.032], [5.923, 11.083, -14.137], [3.025, 11.126, -14.181], [3.092, 2.167, -13.853], [5.993, 2.153, -13.14], [7.407, 9.53, -12.705], [1.764, 3.878, -12.518], [1.614, 6.773, -12.611], [4.493, 9.52, -12.481], [1.636, 0.38, -12.426], [4.558, 6.784, -12.589], [4.422, 0.459, -12.424], [4.403, 3.883, -12.416], [4.585, 7.934, -11.033], [1.66, 4.084, -10.569], [4.231, -0.031, -10.594], [1.49, -0.944, -11.065], [4.501, 3.842, -10.537], [7.281, 9.967, -10.41], [1.538, 6.038, -10.352], [0.25, 2.724, -10.679], [5.857, 9.618, -9.127], [5.138, 7.796, -9.251], [4.32, 10.748, -9.238], [3.165, 3.95, -9.151], [2.938, 5.934, -9.126], [4.26, 0.98, -9.068], [5.931, 6.108, -9.137], [2.723, 9.835, -9.023], [2.81, 2.065, -9.014], [5.904, 1.828, -9.094], [4.407, 11.8, -7.728], [2.787, 6.936, -7.578], [4.37, 7.88, -7.572], [4.296, -0.067, -7.57], [7.117, 7.998, -7.451], [5.849, 4.934, -7.662], [4.264, 4.024, -7.591], [1.584, 3.892, -7.626], [7.356, 9.9, -7.481], [1.418, 1.88, -7.655], [4.358, 10.863, -6.116], [4.376, 1.048, -6.091], [3.001, 4.041, -6.092], [5.701, 7.817, -6.086], [2.768, 9.965, -6.022], [6.012, 1.876, -6.124], [5.911, 9.834, -6.066], [2.796, 2.048, -6.09], [2.839, 5.947, -6.043], [5.832, 5.899, -6.088], [5.802, 4.873, -4.557], [2.89, 7.029, -4.557], [7.328, 10.013, -4.557], [1.364, 1.888, -4.557], [4.192, 3.996, -4.557], [4.5, 7.906, -4.557], [1.58, 3.888, -4.557], [7.111, 8.013, -4.557], [4.309, 0.045, -4.557], [4.382, 11.857, -4.557], [4.339, 10.824, -3.038], [4.352, 1.078, -3.038], [2.982, 4.062, -3.038], [5.709, 7.839, -3.038], [2.729, 9.947, -3.038], [5.962, 1.955, -3.038], [5.926, 9.839, -3.038], [2.766, 2.062, -3.038], [2.847, 5.996, -3.038], [5.844, 5.906, -3.038], [5.802, 4.873, -1.519], [2.89, 7.029, -1.519], [7.328, 10.013, -1.519], [1.364, 1.888, -1.519], [4.192, 3.996, -1.519], [4.5, 7.906, -1.519], [1.58, 3.888, -1.519], [7.111, 8.013, -1.519], [4.309, 0.045, -1.519], [4.382, 11.857, -1.519], [4.339, 10.824, 0.0], [4.352, 1.078, 0.0], [2.982, 4.062, 0.0], [5.709, 7.839, 0.0], [2.729, 9.947, 0.0], [5.962, 1.955, 0.0], [5.926, 9.839, 0.0], [2.766, 2.062, 0.0], [2.847, 5.996, 0.0], [5.844, 5.906, 0.0], [5.802, 4.873, 1.519], [2.89, 7.029, 1.519], [7.328, 10.013, 1.519], [1.364, 1.888, 1.519], [4.192, 3.996, 1.519], [4.5, 7.906, 1.519], [1.58, 3.888, 1.519], [7.111, 8.013, 1.519], [4.309, 0.045, 1.519], [4.382, 11.857, 1.519], [4.339, 10.824, 3.038], [4.352, 1.078, 3.038], [2.982, 4.062, 3.038], [5.709, 7.839, 3.038], [2.729, 9.947, 3.038], [5.962, 1.955, 3.038], [5.926, 9.839, 3.038], [2.766, 2.062, 3.038], [2.847, 5.996, 3.038], [5.844, 5.906, 3.038], [5.802, 4.873, 4.557], [2.89, 7.029, 4.557], [7.328, 10.013, 4.557], [1.364, 1.888, 4.557], [4.192, 3.996, 4.557], [4.5, 7.906, 4.557], [1.58, 3.888, 4.557], [7.111, 8.013, 4.557], [4.309, 0.045, 4.557], [4.382, 11.857, 4.557], [4.32, 10.83, 6.098], [4.327, 1.055, 6.098], [2.964, 4.053, 6.024], [5.694, 7.86, 6.086], [2.704, 9.962, 6.106], [5.946, 1.922, 6.081], [5.905, 9.842, 6.094], [2.745, 2.047, 6.076], [2.831, 5.994, 6.08], [5.846, 5.924, 6.066], [7.307, 10.016, 7.65], [1.308, 1.844, 7.612], [4.472, 7.897, 7.61], [4.202, 3.979, 7.497], [5.791, 4.892, 7.576], [2.858, 7.028, 7.605], [7.09, 8.036, 7.619], [1.54, 3.856, 7.561], [4.246, 0.029, 7.63], [4.334, 11.833, 7.648], [5.659, 7.863, 9.147], [2.975, 4.004, 8.924], [2.772, 5.925, 9.092], [5.825, 5.921, 9.091], [2.66, 9.993, 9.213], [5.837, 1.91, 9.113], [4.232, 0.994, 9.2], [4.275, 10.854, 9.22], [5.843, 9.85, 9.207], [2.697, 2.049, 9.117], [4.324, 7.781, 10.587], [4.249, 3.964, 10.394], [1.494, 3.824, 10.563], [7.02, 7.99, 10.604], [2.698, 6.953, 10.633], [5.786, 4.935, 10.628], [7.29, 9.923, 10.801], [1.045, 1.927, 10.69], [4.334, 11.976, 10.729], [4.297, 0.011, 10.768], [5.094, 7.781, 12.265], [2.993, 4.036, 11.707], [2.826, 5.797, 12.131], [5.818, 5.95, 12.131], [2.869, 9.703, 12.183], [5.766, 2.249, 12.264], [4.344, 0.871, 12.432], [4.267, 11.072, 12.367], [2.961, 2.416, 12.495], [5.764, 9.68, 12.219], [2.851, 9.152, 14.042], [5.923, 2.809, 14.163], [2.925, 5.941, 14.038], [5.953, 5.76, 13.994], [2.972, 2.832, 14.363], [6.015, 9.346, 14.177], [5.923, 0.024, 14.34], [5.846, 11.969, 14.344], [4.447, 4.502, 15.519], [4.514, 7.563, 14.824], [1.526, 4.463, 15.534], [7.362, 7.443, 15.499], [1.525, 1.504, 15.899], [7.375, 10.429, 15.895], [4.447, 10.377, 15.912], [4.471, 1.545, 15.9], [5.824, 6.104, 17.165], [3.008, 6.076, 17.173], [5.869, 3.086, 17.35], [3.003, 8.84, 17.327], [2.985, 3.062, 17.364], [5.856, 8.86, 17.345], [5.864, 11.909, 17.449], [8.785, 11.908, 17.476], [1.511, 4.588, 18.732], [4.416, 4.588, 18.797], [4.413, 7.47, 18.966], [4.409, 10.413, 19.016], [1.51, 1.561, 18.943], [7.319, 7.48, 18.912], [7.314, 10.435, 18.958], [4.413, 1.572, 18.966], [5.859, 3.105, 20.443], [2.959, 3.106, 20.446], [2.958, 5.982, 20.487], [2.952, 8.902, 20.538], [8.75, 11.966, 20.495], [5.859, 5.985, 20.487], [5.857, 8.9, 20.539], [5.847, 11.962, 20.494], [1.497, 4.52, 22.044], [4.402, 4.505, 22.09], [4.405, 7.423, 22.193], [4.392, 10.47, 22.055], [1.498, 1.604, 21.992], [7.313, 7.408, 22.129], [7.301, 10.441, 22.011], [4.399, 1.567, 22.042]]}}], "notes_on_the_results": {"notes": ["at electron barriers under 0.31 eV the Fermi level is inside r²SCAN's own conduction band, whose electrons may hold the barrier up", "the search could add or remove atoms at the chemical potentials given, as if from a reservoir, and the interface energy includes what that gained; had the two crystals been their only source, with pure elements left over, the same cells would give 1.51 J/m², or less if those elements reacted in turn", "the valence edge is the highest level on the k-mesh, without spin–orbit coupling, so the gap and the hole barrier may be a little over this method's converged values"]}, "run_times": ["structure search with the learned potential PET-MAD (230 atoms): 971 s on 16 vCPUs (AMD EPYC).", "r²SCAN relaxation (230 atoms): 769 s on 16 vCPUs (AMD EPYC).", "r²SCAN single point (230 atoms): 517 s on 60 vCPUs (Intel Xeon)."]}